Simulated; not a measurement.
{"formula": "Zr2Ti4Cu3N3", "space_group": "C2/c", "property": "relaxed structure and formation energy", "method": {"name": "r²SCAN", "program": "dft", "known_error": "On compounds other than oxides and halides in our tests, it missed measured formation enthalpies by 0.06 eV per atom and volumes by 1.6% on average. Its competing phases and elements may have used any of our builds. Put on one zero, their energies agreed within 0.13 meV per atom in nine of ten, but about one magnetic run in fifty ended in another state."}, "notes": ["A learned potential took the relaxation's first steps, and DFT finished it. No distortion of lower symmetry was looked for, except any that an order of spins or orbitals brings, so the crystal may be unstable against one.", "The hull is built from a list of measured and predicted phases of these elements, in the same method. Most of those were relaxed by a learned potential and then loosely by DFT, which in a few left the potential's cell as it was.", "In our tests the cohesive energies of 22 transition metals missed by 0.4 eV per atom on average, and a compound carries its elements' errors in proportion.", "The states at the Fermi level are averaged over about 0.1 eV.", "A label such as Ti1 counts that element's sites, in the structure's order.", "Our list of phases has no other structure of this formula, so none was compared."], "values": {"formation_energy_eV_per_atom": -1.074, "energy_above_hull_meV_per_atom": 46, "cohesive_energy_eV_per_atom": 5.76, "band_gap_eV": 0.0, "states_at_fermi_level_per_eV_per_atom": 0.62, "unenhanced_sommerfeld_coefficient_mJ_per_K2_per_mol_of_atoms": 1.46, "density_g_per_cm3": 6.48, "volume_Å3_per_atom": 12.95, "magnetic_order": "none", "dimensions_of_bonding": 3, "is_polar": false, "nearest_neighbours_Å": {"Ti–N": 2.04, "Zr–N": 2.31, "Cu–Cu": 2.62}, "neighbours": {"Zr": "3 N at 2.31 Å, 8 Ti at 3.02 to 3.11 Å, 6 Cu at 3.08 to 3.24 Å and 2 Zr at 3.47 and 3.51 Å", "Ti1 and Ti2": "3 N at 2.04 to 2.08 Å, 3 Cu at 2.64 to 2.66 Å, 5 Ti at 2.80 to 3.06 Å and 4 Zr at 3.02 to 3.11 Å", "Cu1 and Cu2": "4 Cu at 2.62 to 2.63 Å, 4 Ti at 2.64 to 2.66 Å and 4 Zr at 3.08 to 3.24 Å", "N1 and N2": "4 Ti at 2.04 to 2.08 Å and 2 Zr at 2.31 Å [NTi₄Zr₂ octahedron, angles 85 to 97°]"}, "lowest_mixture_of_other_formulas": [{"formula": "Ti2N", "space_group": "P4_2/mnm", "share_of_atoms": 0.388, "formation_energy_eV_per_atom": -1.458, "structure_is_from": "the Materials Project"}, {"formula": "Zr14Cu51", "space_group": "P-6", "share_of_atoms": 0.308, "formation_energy_eV_per_atom": -0.176, "structure_is_from": "the Materials Project"}, {"formula": "Zr2Ti2N3", "space_group": "C2/m", "share_of_atoms": 0.262, "formation_energy_eV_per_atom": -1.76, "structure_is_from": "Alexandria"}, {"formula": "Zr3CuN", "space_group": "Cmcm", "share_of_atoms": 0.043, "formation_energy_eV_per_atom": -0.948, "structure_is_from": "Alexandria"}], "energy_above_that_mixture_meV_per_atom": 46}, "structure": {"cell": {"a": 9.091, "b": 5.247, "c": 13.396, "beta": 103.34}, "sites": [["Zr", "8f", 0.0432, 0.0824, 0.8847], ["Ti", "8f", 0.1108, 0.4104, 0.0831], ["Ti", "8f", 0.2253, 0.4189, 0.4168], ["Cu", "4e", 0, 0.4277, 0.25], ["Cu", "8f", 0.2432, 0.1584, 0.2503], ["N", "4c", 0.25, 0.25, 0], ["N", "8f", 0.0838, 0.2514, 0.4999]], "relaxed_in": "r²SCAN", "before_relaxation": {"source": "a calculated one from the Open Quantum Materials Database", "space_group": "C2/c", "cell": {"a": 9.143, "b": 5.275, "c": 13.452, "beta": 103.51}, "sites": [["Zr", "8f", 0.0423, 0.0823, 0.8856], ["Ti", "8f", 0.1114, 0.411, 0.083], ["Ti", "8f", 0.2245, 0.4188, 0.4169], ["Cu", "4e", 0, 0.4276, 0.25], ["Cu", "8f", 0.2428, 0.157, 0.2505], ["N", "4c", 0.25, 0.25, 0], ["N", "8f", 0.0836, 0.2507, 0.4999]]}}, "notes_on_the_results": {"notes": ["Through its 3 N, Zr shares edges with 1 Zr and 2 Ti, and corners with 1 Zr (Zr–N–Zr 180°) and 8 Ti. Through its 3 N, each Ti shares edges with 1 Zr and 2 Ti, and corners with 4 Zr and 5 Ti (Ti–N–Ti 93 to 180°). That count leaves out Cu.", "The formation energy is relative to ω-Zr (lower in r²SCAN than its usual form), ω-Ti (lower in r²SCAN than its usual form), fcc Cu and N₂ molecules.", "No lower state came from starting with parallel or opposed spins."]}, "run_times": {"relaxation_and_ground_state": ["The learned potential PET-MAD, first guess at the structure, which DFT may not use (24 atoms): 17 s on 4 vCPUs (AMD EPYC).", "r²SCAN single point, 12 runs: from 15 s (24 atoms, 120 k-points, light settings) to 43 s (48 atoms, 60 k-points, spin-polarised, light settings) on 16 vCPUs, summing to 5.3 min.", "r²SCAN relaxation, 2 runs (24 atoms, 5 steps): 36 s (144 k-points) and 36 s (300 k-points) on 16 vCPUs.", "r²SCAN single point with band energies (24 atoms, 192 k-points, bands at 234 k-points): 60 s on 16 vCPUs (Intel Xeon).", "Together these used 2.0 vCPU-hours."]}}